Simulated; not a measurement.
{"material": "amorphous SiO₂/largely crystalline HfO₂ with an oxide layer of 75% Zr and 25% Ti", "family": "dipole layers between amorphous silica and largely crystalline hafnia", "design": {"dopant": "Zr", "codopant": "Ti", "share": 25}, "added_cations_1e14_per_cm2": {"Ti": 1.81, "Zr": 5.44}, "method": "Learned potentials made this structure. NEP89 quenched the two films, and PET-MAD relaxed them, and then, with every mass set to 25 u, melted the middle of the stack at 5000 K, held it at 3200 K for 4.5 ps, cooled it to 1400 K in 9 ps and then to 100 K, and relaxed it. r²SCAN at 500 eV (PAW, Γ point, dipole correction) then relaxed it for up to 12 steps, towards 0.12 eV/Å. Atoms tagged 0 stayed where the potentials put them, and those tagged 2 moved as one body. The undoped stacks' and crystalline oxides' values were calculated beforehand in the DFT code, with the same PAW files. A threshold shift is the vacuum step of a blank, which is the same stack with a layer of HfO₂, less this stack's.", "check_against_measurements": "This method missed its check: for six elements, differences between mean shifts were 0.32 V off, where 0.25 was allowed and predicting no change gives 0.44. That supports a large change's direction, and not its size. The other quantities are unchecked. Measured with Ti alone, in other stacks: about +0.25 V for 1 nm of its oxide (Maeng et al., Applied Physics Letters 96, 082905, 2010). No measured shift was compared for Zr.", "limits": "There is no silicon channel, gate metal or fixed charge, and the layer was put at the interface by hand. The potentials have no explicit long-range electrostatics. PET-MAD's energies favour large dipoles more than r²SCAN's do, so it probably exaggerates differences between layers. The slab's free faces can set its gap. The melt's height is fixed by an assumed volume for each oxide, which the added thickness mostly repeats.", "note": "This is one small glass. Its step scatters from glass to glass by 0.6 to 1.2 V, depending on the layer, so only the mean of many is a prediction. A state's shares are as the DFT code divides it among the atoms, and another division would give other shares.", "zero_of_the_shifts": "The blank only adds HfO₂ to HfO₂, which should shift nothing, yet its vacuum step lies 0.26 ± 0.05 V from that of the stack with no layer, for an unknown cause. So the zero of these shifts is unsure by about that much, and those from the blank were mostly more negative than the measured ones. This layer's mean shift is negative from the blank and positive from the stack with no layer, so the calculation doesn't show which way it moves a threshold.", "threshold_shift_of_all_cells_V": {"mean": -0.047, "standard_error": 0.061, "cells": 127, "mean_from_the_stack_with_no_layer": 0.218}, "r2SCAN": {"vacuum_step_hafnia_less_silica_eV": -1.722, "slab_gap_eV": 3.566, "highest_filled_state_shares": {"O": 0.94, "Si": 0.0, "Hf": 0.06, "Ti": 0.0, "Zr": 0.0}, "lowest_empty_state_shares": {"O": 0.21, "Si": 0.0, "Hf": 0.02, "Ti": 0.73, "Zr": 0.04}, "threshold_shift_V": -0.136, "largest_force_left_eV_per_angstrom": 0.872, "dopants": {"Ti": {"effective_coordination_number": 4.16, "oxygen_bond_angstrom": 1.87, "share_of_its_oxygens_on_Si": 0.2, "share_of_its_oxygens_on_Hf": 0.3}, "Zr": {"effective_coordination_number": 5.02, "oxygen_bond_angstrom": 2.065, "share_of_its_oxygens_on_Si": 0.35, "share_of_its_oxygens_on_Hf": 0.46}}, "Si_O_Si_bridges": 43, "oxygens_on_one_Si": 10, "O_O_bonds": 0}, "structure_from_the_learned_potentials": {"cell_angstrom": [10.5, 10.5, 29.0], "elements": "O O Si O Si O O O O O Si Si O O O O O O O Si O O Si O O O O O Si O O O O Si O Si O Si O O Si O O O Si O O O Si O Si Si Si Si Si O O O O O O O O O Si Si Si Si O Si O Si Hf O O O Hf Hf O O O O O O Hf Hf O O O O O O O O O O O O O O O Hf Hf O O Hf Hf O O Hf Hf O O O Hf O O Hf Hf Hf O Hf O O O O O Hf O O Hf Hf O Hf O O O O Hf Hf O O Hf Hf O O Ti Zr Zr O O Zr O O Zr O Zr O O O O Ti O O O O O Zr", "tags": "000100110111100000111011001101010000010101100100101111111100111110000000112212212121222121111221222222112111122221221122112121122211211112121112111111111111111111111111", "positions_angstrom": [[3.497, 2.172, 6.209], [4.709, 10.22, 8.536], [0.591, 2.062, 8.571], [7.391, 2.535, 9.14], [2.102, 1.363, 6.219], [1.678, 7.81, 5.111], [0.738, 2.158, 10.193], [4.861, 4.853, 12.946], [9.574, 1.588, 8.227], [8.768, 0.65, 10.51], [7.006, 3.995, 9.628], [9.315, 5.305, 11.382], [5.787, 4.062, 10.692], [1.025, 2.388, 5.554], [9.637, 4.157, 6.302], [4.038, 8.484, 5.763], [7.383, 0.137, 8.178], [5.687, 0.768, 6.369], [5.085, 8.33, 10.272], [5.266, 5.378, 11.479], [9.793, 6.564, 10.508], [10.448, 8.305, 8.844], [4.652, 1.0, 9.525], [8.319, 4.488, 10.416], [1.365, 6.654, 7.492], [8.922, 6.267, 7.923], [7.785, 7.971, 9.71], [2.379, 7.872, 9.766], [2.509, 8.99, 5.869], [9.667, 10.042, 12.885], [2.26, 10.498, 5.344], [3.314, 0.971, 10.42], [4.19, 7.248, 8.14], [8.236, 1.189, 9.046], [9.948, 6.637, 5.576], [6.011, 10.142, 7.51], [7.526, 5.428, 5.882], [3.917, 7.355, 9.718], [5.747, 3.474, 6.284], [6.778, 9.219, 11.896], [4.978, 2.168, 6.824], [5.002, 9.258, 15.822], [0.171, 4.409, 11.58], [4.911, 2.234, 8.467], [9.001, 5.64, 6.431], [8.659, 5.702, 12.794], [5.216, 6.1, 6.244], [1.629, 1.094, 7.768], [0.576, 2.866, 11.634], [0.963, 3.523, 7.931], [6.201, 0.248, 12.065], [9.201, 7.286, 9.188], [7.215, 3.945, 16.289], [4.944, 5.243, 14.54], [6.582, 8.013, 10.831], [4.019, 6.001, 10.619], [6.427, 6.533, 11.488], [1.85, 2.576, 12.584], [6.573, 4.87, 8.337], [2.074, 9.091, 7.422], [7.059, 3.025, 17.647], [5.89, 0.866, 10.582], [9.82, 2.149, 12.524], [5.757, 4.166, 15.515], [8.932, 0.732, 12.134], [6.244, 4.941, 6.73], [4.938, 7.596, 6.772], [1.471, 7.997, 8.417], [6.199, 8.6, 7.044], [1.042, 6.544, 5.893], [1.518, 5.007, 5.609], [0.704, 3.779, 6.329], [9.893, 9.076, 19.726], [4.55, 5.032, 20.289], [6.353, 6.518, 22.074], [9.853, 3.996, 21.884], [6.374, 3.861, 19.755], [8.102, 5.403, 22.366], [8.098, 9.282, 23.82], [6.393, 0.225, 18.253], [6.352, 3.994, 21.882], [4.716, 2.601, 19.537], [2.852, 6.518, 22.075], [4.561, 10.397, 20.195], [4.602, 5.404, 22.366], [1.101, 0.156, 22.352], [8.105, 6.843, 23.886], [10.474, 7.469, 14.511], [9.851, 1.275, 22.066], [1.153, 10.301, 20.119], [9.811, 5.116, 18.411], [1.028, 2.62, 20.216], [8.077, 2.587, 19.982], [4.6, 9.283, 23.823], [4.602, 6.843, 23.889], [1.25, 5.11, 20.157], [6.349, 9.246, 21.87], [4.6, 4.029, 23.835], [9.852, 6.521, 22.064], [4.6, 1.588, 23.88], [9.852, 9.249, 21.868], [6.353, 7.993, 23.456], [4.464, 6.306, 18.635], [1.459, 9.788, 16.219], [2.852, 9.244, 21.869], [8.134, 6.434, 18.566], [9.906, 3.638, 19.78], [9.74, 10.381, 18.106], [8.284, 3.175, 15.301], [1.101, 5.404, 22.364], [9.852, 7.991, 23.451], [1.103, 4.03, 23.836], [1.101, 1.587, 23.882], [8.055, 5.148, 20.232], [2.852, 7.992, 23.457], [2.851, 1.27, 22.064], [3.094, 4.694, 18.134], [4.504, 1.034, 18.262], [9.852, 2.737, 23.464], [6.352, 2.736, 23.462], [1.906, 10.1, 13.188], [0.792, 1.018, 17.26], [8.1, 4.029, 23.838], [2.467, 2.079, 18.159], [2.85, 3.994, 21.881], [4.726, 7.882, 19.835], [3.348, 4.982, 15.015], [4.6, 0.154, 22.35], [1.097, 6.842, 23.886], [6.351, 1.271, 22.068], [8.201, 1.234, 18.515], [2.738, 3.503, 19.841], [8.101, 1.587, 23.884], [2.775, 9.046, 19.807], [4.416, 1.98, 16.486], [9.883, 2.362, 18.017], [1.022, 7.829, 20.089], [1.1, 9.282, 23.822], [0.905, 6.42, 18.613], [8.102, 0.157, 22.351], [4.562, 6.926, 16.718], [8.056, 7.898, 20.01], [6.396, 9.107, 19.674], [2.852, 2.736, 23.46], [0.097, 4.814, 14.562], [6.733, 7.937, 17.855], [1.506, 6.17, 14.93], [10.119, 2.834, 14.716], [3.022, 0.918, 12.37], [3.238, 9.994, 18.019], [7.45, 1.055, 12.717], [3.124, 3.406, 16.508], [2.471, 7.732, 14.711], [6.26, 5.38, 18.426], [0.463, 9.521, 14.416], [10.226, 0.861, 15.335], [3.224, 8.537, 16.417], [8.138, 10.432, 20.161], [2.695, 7.528, 18.294], [5.814, 6.591, 14.574], [4.863, 0.469, 12.934], [6.15, 7.883, 15.997], [1.338, 2.688, 15.912], [7.853, 8.029, 15.218], [1.308, 6.112, 16.612], [9.821, 7.63, 18.196], [7.931, 5.456, 16.4], [8.77, 6.388, 14.659]]}, "structure_after_r2SCAN": {"cell_angstrom": [10.5, 10.5, 29.0], "elements": "O O Si O Si O O O O O Si Si O O O O O O O Si O O Si O O O O O Si O O O O Si O Si O Si O O Si O O O Si O O O Si O Si Si Si Si Si O O O O O O O O O Si Si Si Si O Si O Si Hf O O O Hf Hf O O O O O O Hf Hf O O O O O O O O O O O O O O O Hf Hf O O Hf Hf O O Hf Hf O O O Hf O O Hf Hf Hf O Hf O O O O O Hf O O Hf Hf O Hf O O O O Hf Hf O O Hf Hf O O Ti Zr Zr O O Zr O O Zr O Zr O O O O Ti O O O O O Zr", "tags": "000100110111100000111011001101010000010101100100101111111100111110000000112212212121222121111221222222112111122221221122112121122211211112121112111111111111111111111111", "positions_angstrom": [[3.497, 2.172, 6.209], [4.709, 10.22, 8.536], [0.591, 2.062, 8.571], [7.36, 2.512, 9.068], [2.102, 1.363, 6.219], [1.678, 7.81, 5.111], [0.753, 2.092, 10.19], [4.913, 4.859, 12.884], [9.574, 1.588, 8.227], [8.748, 0.694, 10.5], [7.041, 3.967, 9.591], [9.397, 5.214, 11.274], [5.859, 4.041, 10.683], [1.025, 2.388, 5.554], [9.637, 4.157, 6.302], [4.038, 8.484, 5.763], [7.383, 0.137, 8.178], [5.687, 0.768, 6.369], [5.087, 8.329, 10.274], [5.326, 5.374, 11.429], [9.805, 6.54, 10.477], [10.448, 8.305, 8.844], [4.668, 1.002, 9.516], [8.42, 4.397, 10.298], [1.365, 6.654, 7.492], [8.922, 6.267, 7.923], [7.806, 8.01, 9.697], [2.382, 7.859, 9.764], [2.509, 8.99, 5.869], [9.547, 9.956, 12.713], [2.26, 10.498, 5.344], [3.317, 0.989, 10.383], [4.19, 7.248, 8.14], [8.236, 1.189, 9.046], [9.948, 6.637, 5.576], [6.011, 10.142, 7.51], [7.526, 5.428, 5.882], [3.925, 7.348, 9.717], [5.747, 3.474, 6.284], [6.76, 9.22, 11.9], [4.978, 2.168, 6.824], [5.202, 8.928, 15.562], [0.264, 4.356, 11.505], [4.911, 2.234, 8.467], [9.001, 5.64, 6.431], [8.726, 5.509, 12.7], [5.216, 6.1, 6.244], [1.629, 1.094, 7.768], [0.628, 2.804, 11.631], [0.963, 3.523, 7.931], [6.194, 0.252, 12.059], [9.202, 7.294, 9.177], [7.316, 3.711, 16.029], [5.052, 5.254, 14.484], [6.596, 8.026, 10.811], [4.06, 5.977, 10.581], [6.493, 6.52, 11.409], [1.941, 2.551, 12.53], [6.573, 4.87, 8.337], [2.074, 9.091, 7.422], [7.288, 2.663, 17.306], [5.896, 0.865, 10.577], [9.902, 2.084, 12.552], [5.786, 4.053, 15.426], [8.906, 0.781, 12.109], [6.244, 4.941, 6.73], [4.938, 7.596, 6.772], [1.471, 7.997, 8.417], [6.199, 8.6, 7.044], [1.042, 6.544, 5.893], [1.518, 5.007, 5.609], [0.704, 3.779, 6.329], [10.232, 8.779, 19.334], [4.893, 4.758, 19.843], [6.719, 6.207, 21.655], [10.219, 3.684, 21.465], [6.716, 3.471, 19.358], [8.468, 5.092, 21.947], [8.464, 8.971, 23.401], [6.779, -0.136, 17.821], [6.719, 3.683, 21.463], [5.072, 2.282, 19.115], [3.218, 6.206, 21.656], [4.919, 10.102, 19.758], [4.968, 5.093, 21.947], [1.467, -0.156, 21.933], [8.472, 6.532, 23.467], [10.75, 7.28, 14.124], [10.218, 0.964, 21.647], [1.513, 10.0, 19.792], [10.23, 4.85, 17.924], [1.343, 2.318, 19.578], [8.51, 2.273, 19.497], [4.966, 8.972, 23.404], [4.968, 6.531, 23.47], [1.584, 4.822, 19.747], [6.715, 8.935, 21.451], [4.966, 3.718, 23.416], [10.218, 6.209, 21.645], [4.966, 1.276, 23.461], [10.218, 8.938, 21.449], [6.719, 7.682, 23.037], [4.99, 6.112, 18.235], [1.738, 9.517, 15.738], [3.218, 8.933, 21.45], [8.489, 6.104, 18.187], [10.27, 3.401, 19.325], [10.175, 10.167, 17.799], [8.282, 2.969, 14.945], [1.467, 5.092, 21.946], [10.218, 7.68, 23.032], [1.469, 3.718, 23.418], [1.468, 1.276, 23.464], [8.47, 4.839, 19.804], [3.218, 7.681, 23.038], [3.217, 0.959, 21.645], [3.407, 4.452, 17.705], [4.851, 0.691, 17.818], [10.218, 2.425, 23.045], [6.718, 2.425, 23.043], [1.862, 9.906, 12.87], [1.256, 0.695, 16.921], [8.467, 3.718, 23.419], [2.932, 1.797, 17.774], [3.216, 3.682, 21.462], [5.075, 7.583, 19.613], [3.438, 4.76, 14.8], [4.966, -0.157, 21.931], [1.463, 6.531, 23.467], [6.718, 0.959, 21.649], [8.552, 0.932, 18.03], [3.109, 3.259, 19.383], [8.468, 1.276, 23.465], [3.154, 8.76, 19.421], [4.846, 1.629, 16.083], [10.154, 2.162, 17.196], [1.36, 7.529, 19.637], [1.466, 8.971, 23.403], [1.314, 6.168, 18.179], [8.468, -0.154, 21.932], [4.786, 6.444, 16.165], [8.403, 7.616, 19.571], [6.727, 8.816, 19.321], [3.218, 2.425, 23.041], [0.266, 4.645, 14.662], [6.695, 7.41, 17.658], [1.819, 6.048, 14.53], [10.255, 2.658, 14.96], [3.008, 0.849, 12.314], [3.439, 9.73, 17.605], [7.431, 1.083, 12.707], [3.558, 3.08, 16.115], [3.004, 7.292, 14.137], [6.648, 4.947, 18.048], [0.401, 9.393, 14.082], [10.365, 0.59, 15.132], [3.344, 8.146, 16.037], [8.481, 10.142, 19.743], [3.183, 7.223, 18.023], [6.265, 6.381, 14.272], [4.849, 0.471, 12.913], [6.391, 7.618, 15.686], [1.808, 2.241, 15.541], [8.222, 7.825, 15.22], [1.831, 6.56, 16.2], [10.146, 7.34, 17.78], [8.153, 5.169, 16.159], [9.06, 6.153, 14.509]]}, "run_times": ["melt and quench of 2 cells with the learned potential PET-MAD, 64 runs (168 atoms): 2,771 to 4,837 s each on 4 vCPUs (AMD EPYC, Intel Xeon).", "r²SCAN relaxation, 128 runs (168 atoms): 106 to 725 s each on 16 vCPUs (AMD EPYC, Intel Xeon).", "HSE06 single point, 4 runs (168 atoms): 511 to 561 s each on 16 vCPUs (AMD EPYC)."]}